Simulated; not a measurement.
{"formula": "Zr2TiRh4As4", "space_group": "Pm", "property": "band gap", "method": {"name": "HSE06, without phonons or spin–orbit coupling", "program": "dft", "known_error": "In our tests HSE06 closed several narrow gaps, of up to 0.3 eV, and an optical one of 0.75 eV. A zero can also be false where the real crystal has a lower symmetry."}, "values": {"band_gap_eV": 0.0}, "structure": {"cell": {"a": 6.355, "b": 3.938, "c": 7.461, "beta": 90.74}, "sites": [["Zr", "1a", 0, 0, 0], ["Zr", "1b", 0.0674, 0.5, 0.6246], ["Ti", "1a", 0.5107, 0, 0.1445], ["Rh", "1a", 0.3829, 0, 0.7617], ["Rh", "1a", 0.9058, 0, 0.3704], ["Rh", "1b", 0.1929, 0.5, 0.2548], ["Rh", "1b", 0.7049, 0.5, 0.8837], ["As", "1a", 0.3042, 0, 0.4372], ["As", "1a", 0.7552, 0, 0.6773], ["As", "1b", 0.3145, 0.5, 0.9446], ["As", "1b", 0.7746, 0.5, 0.2171]], "relaxed_in": "r²SCAN", "starting_structure": "a calculated one from the Open Quantum Materials Database"}, "ground_state": {"method": "r²SCAN", "program": "dft", "energy_above_hull_meV_per_atom": 95, "band_gap_eV": 0.0, "magnetic_order": "none"}, "run_times": {"this_property": ["HSE06 single point with band energies (11 atoms, 105 k-points, bands at 13 k-points): 41 s on 16 vCPUs (AMD EPYC)."]}}